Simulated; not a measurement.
{"formula": "NaMnTeO6", "space_group": "P-31c", "property": "magnetic ground state among collinear orders", "method": {"name": "r²SCAN", "program": "dft", "known_error": "On insulators without a U in our tests, it told rightly whether a magnet has a net moment or is an antiferromagnet in 124 of 135, missed measured ordered moments by 0.4 μB on average, and gave an order to 9 of 22 that really have none. Its competing phases and elements may have used any of our builds. Put on one zero, their energies agreed within 0.13 meV per atom in nine of ten, but about one magnetic run in fifty ended in another state."}, "notes": ["The moments are spins alone, and a site's is that within a sphere whose radius is about 0.4 of its atom's shortest bond.", "The values with spin–orbit coupling rest on a further run, with no atom moved and the spins started along c. All the others leave it out."], "caution": "Some of these results are doubtful; see the notes after them.", "values": {"magnetic_order": "ferromagnetic", "kind_of_order_is_decided_in_this_method": false, "net_moment_μB_per_formula_unit": 2.0, "magnetisation_T": 0.21, "site_moments_μB": {"Mn": 1.98, "O": [0.01, -0.04, -0.12]}, "with_spin_orbit": {"sizes_of_spin_moments_μB": {"Mn": 1.98}, "net_spin_moment_μB_per_formula_unit": 2.0}, "without_it_on_the_same_k_points": {"sizes_of_spin_moments_μB": {"Mn": 1.98}, "net_spin_moment_μB_per_formula_unit": 2.0}, "list_of_orders": [{"order": "parallel spins", "energy_meV_per_magnetic_atom": 0}, {"order": "spins opposed in none of the Mn–Mn pairs at 4.99 Å and all at 5.86 Å", "energy_meV_per_magnetic_atom": 3.5}, {"order": "spins opposed in half of the Mn–Mn pairs at 4.99 Å and none at 5.86 Å", "energy_meV_per_magnetic_atom": 19.4}, {"order": "spins opposed in half of the Mn–Mn pairs at 4.99 Å and half at 5.86 Å", "energy_meV_per_magnetic_atom": 19.6}, {"order": "spins opposed in all of the Mn–Mn pairs at 4.99 Å and none at 5.86 Å", "energy_meV_per_magnetic_atom": 43}]}, "structure": {"cell": {"a": 5.025, "c": 10.287}, "sites": [["Na", "2b", 0, 0, 0], ["Mn", "2c", "1/3", "2/3", 0.25], ["Te", "2d", "2/3", "1/3", 0.25], ["O", "12i", 0.0102, 0.3845, 0.1468]], "relaxed_in": "r²SCAN", "starting_structure": "a calculated one from the Alexandria database"}, "ground_state": {"method": "r²SCAN", "program": "dft", "energy_above_hull_meV_per_atom": 102}, "notes_on_the_results": {"notes": ["By their coarse meshes of k-points, the list's energies can be several meV off.", "The magnetic order is undecided, since the lowest states are too close to rank with confidence. One of them has opposed spins and no net moment, and the values are for another.", "This is the lowest state found from 20 collinear starts. The list's distances and energies, per Mn, are from rougher runs with fewer k-points, on one structure close to the final one. With the two compared states relaxed and with the full k-points, the best other state lies 3.6 meV per Mn higher. The list leaves out further states, from +45 up.", "Parallel spins gain 9.3 meV per Mn on leaving the crystal's symmetry, under which the electrons share a degenerate level's orbitals equally. That comes from filling some of those orbitals rather than others, together with the distortion, and mostly from the filling if the atoms hardly move.", "A distortion to a lower symmetry strains the crystal by up to 1.8% and shifts atoms by up to 0.05 Å, which is averaged out in the structure that is given. Before that averaging, Mn has 6 O (2 at 1.81, 2 at 1.89 and 2 at 1.90 Å).", "Without a U, the gap in r²SCAN of a compound with moments on an open d shell can be several times too narrow."]}}